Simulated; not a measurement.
{"formula": "V5Mo4Cr", "space_group": "P4/mmm", "property": "magnetic ground state among collinear orders", "method": {"name": "r²SCAN", "program": "dft", "known_error": "On metals of V to Ni other than oxides and halides in our tests, it told rightly whether a magnet has a net moment or is an antiferromagnet in 82 of 96, made strong magnets' net moments 14% too large on average, and gave moments to 13 of 22 that have no magnetic order. Its competing phases and elements may have used any of our builds. Put on one zero, their energies agreed within 0.13 meV per atom in nine of ten, but about one magnetic run in fifty ended in another state."}, "notes": ["The moments are spins alone, and a site's is that within a sphere whose radius is about 0.4 of its atom's shortest bond.", "A label such as V1 counts that element's sites, in the structure's order.", "Moments that are too large can reverse the polarisation's sign, as they do in iron.", "r²SCAN puts the magnetic metals Cr, Fe and Co too low in energy beside many of their compounds, so one that has been made can seem unstable, most of all where that element is among its competing phases.", "In our tests r²SCAN made most magnetic metals' net moments too large, a few by over half. A weak moment can be several times too large, and even a large one may not be real."], "caution": "Some of these results are doubtful; see the notes after them.", "structure": {"cell": {"a": 3.038, "c": 15.187}, "sites": [["V", "1a", 0, 0, 0], ["V", "2g", 0, 0, 0.2024], ["V", "2g", 0, 0, 0.4041], ["Mo", "2h", 0.5, 0.5, 0.1011], ["Mo", "2h", 0.5, 0.5, 0.3033], ["Cr", "1d", 0.5, 0.5, 0.5]], "relaxed_in": "r²SCAN", "starting_structure": "a calculated one from the Alexandria database"}, "values": {"magnetic_order": "ferrimagnetic", "kind_of_order_is_decided_in_this_method": false, "net_moment_μB_per_formula_unit": 0.33, "magnetisation_T": 0.027, "site_moments_μB": {"V1": 0.06, "V2": 0.08, "V3": -0.82, "Mo1": -0.06, "Mo2": 0.13, "Cr": 1.7}, "spin_polarisation_at_fermi_level_percent": -16, "list_of_orders": [{"order": "the ground state's order (spins opposed in all of the Cr–V3 pairs at 2.60 Å, none of the Cr–Cr pairs at 3.04 Å and none of the V3–V3 pairs at 12.27 Å)", "energy_meV_per_magnetic_atom": 0}, {"order": "spins opposed in all of the Cr–V3 pairs at 2.60 Å, none of the Cr–Cr pairs at 3.04 Å and all of the V3–V3 pairs at 12.27 Å", "energy_meV_per_magnetic_atom": 1.1}, {"order": "spins opposed in half of the Cr–Cr pairs at 3.04 Å (no moment on V and 0.7 μB on Cr)", "energy_meV_per_magnetic_atom": 31}]}, "ground_state": {"method": "r²SCAN", "program": "dft", "energy_above_hull_meV_per_atom": 28}, "notes_on_the_results": {"notes": ["By their coarse meshes of k-points, the list's energies can be several meV off.", "The polarisation is averaged over about 0.1 eV, and is negative since it favours the minority spin.", "The magnetic order is undecided, since the lowest states are too close to rank with confidence. One of them has opposed spins and no net moment, and the values are for another. Spins are opposed in all of the Cr–V3 pairs at 2.60 Å and in none of the V3–V3 pairs at 2.91 Å.", "This is the lowest state found from 20 collinear starts. The list's distances and energies, per magnetic atom, are from rougher runs with fewer k-points, on the structure relaxed from parallel spins. Some spins of a parallel start turned over by themselves, so there is no relaxed parallel state to compare with. The list leaves out the state without moments, which lies at +32. The atoms that count as magnetic here are 2/5 of the V and all of the Cr."]}}